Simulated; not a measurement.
{"series": "Dopants on 1.56% of the O sites of anatase TiO₂ (9.1×10²⁰ cm⁻³)", "what_changes": "the dopant", "about": "These values are gathered from the members' own records, and the series may have further members that aren't given here. A pair of members is compared in the methods that have both. The methods disagree on it if two put it in opposite orders, each by more than any stated margin, and it's otherwise too close to tell if one is within that margin. Signs are counted likewise. A percentage is null where the mean size is within the margin. Agreement between methods doesn't show that they're right.", "quantities": [{"quantity": "free electrons for each dopant, with holes negative", "methods_and_checks": ["Plane-wave PAW calculations in VASP 6.6.1 (our patched build) of ordered supercells with the undoped lattice, on r²SCAN's structures (with rVV10 in a layered host), with no spin–orbit coupling. Our own script unfolds their bands onto the host's."], "members": [{"member": "H", "r²SCAN": 1.0, "TASK": 1.0, "LAK": 1.0}, {"member": "F", "r²SCAN": 1.0, "TASK": 1.0, "LAK": 1.0}, {"member": "Cl", "note": "It lowers its site's symmetry to the point group m. Another site or form lies close, and the other methods might prefer it.", "r²SCAN": 1.0, "TASK": 1.0, "LAK": 1.0}], "agreement": {"margin": 0.15, "all methods": {"on_each_member's_sign": {"agree": 3, "disagree": 0}, "on_each_pair's_order": {"agree": 0, "disagree": 0, "too_close_to_tell": 3}}, "TASK against r²SCAN": {"on_each_member's_sign": {"agree": 3, "disagree": 0}, "on_each_pair's_order": {"agree": 0, "disagree": 0, "too_close_to_tell": 3}, "mean_difference": 0.0, "mean_absolute_difference_as_percent_of_the_mean_size": 0.0, "mean_absolute_difference_in_changes_between_members_as_percent_of_their_mean_size": null}, "LAK against r²SCAN": {"on_each_member's_sign": {"agree": 3, "disagree": 0}, "on_each_pair's_order": {"agree": 0, "disagree": 0, "too_close_to_tell": 3}, "mean_difference": 0.0, "mean_absolute_difference_as_percent_of_the_mean_size": 0.0, "mean_absolute_difference_in_changes_between_members_as_percent_of_their_mean_size": null}}}, {"quantity": "the change in the gap between the host's band edges, at the undoped lattice, in eV", "methods_and_checks": ["Plane-wave PAW calculations in VASP 6.6.1 (our patched build) of ordered supercells with the undoped lattice, on r²SCAN's structures (with rVV10 in a layered host), with no spin–orbit coupling. Our own script unfolds their bands onto the host's. None of these functionals has the carriers' dynamical screening, which narrows a real doped crystal's gap, and only the hybrid has part of their exchange. The gap's narrowing by carriers missed our check: for Si in β-Ga₂O₃ and Zn in GaAs, HSE06 gave only about 12% of that inferred from measurements, and the meta-GGAs about 5%. For 11 isovalent dopants in tetrahedral hosts and In₂O₃, HSE06's change of gap, with the lattice free, always had the measured sign, and a median error of 0.02 eV, or 18% (15 to 34% in the meta-GGAs). It missed our check on the differences between one host's dopants. The array's shape matters. For 147 dopants in two shapes of cell, scaled to one concentration, r²SCAN's change of gap differed by a median of 0.012 eV (28% of it), and for one in ten by over 0.04 eV, or more than its own size. The edges are the host's own, at 0.86 of the way from Γ to X and at Γ, and each is the mean of any states that the dopant splits, at one k-point of the cell. Its own states, a split-off one or another valley may lie further into the gap."], "members": [{"member": "H", "r²SCAN": 0.087, "TASK": 0.099, "LAK": 0.083}, {"member": "F", "r²SCAN": 0.075, "TASK": 0.089, "LAK": 0.071}, {"member": "Cl", "note": "It lowers its site's symmetry to the point group m. Another site or form lies close, and the other methods might prefer it.", "r²SCAN": 0.105, "TASK": 0.116, "LAK": 0.101}], "agreement": {"margin": 0.01, "all methods": {"on_each_member's_sign": {"agree": 3, "disagree": 0}, "on_each_pair's_order": {"agree": 2, "disagree": 0, "too_close_to_tell": 1}}, "TASK against r²SCAN": {"on_each_member's_sign": {"agree": 3, "disagree": 0}, "on_each_pair's_order": {"agree": 2, "disagree": 0, "too_close_to_tell": 1}, "mean_difference": 0.0123, "mean_absolute_difference_as_percent_of_the_mean_size": 13.9, "mean_absolute_difference_in_changes_between_members_as_percent_of_their_mean_size": 10.0}, "LAK against r²SCAN": {"on_each_member's_sign": {"agree": 3, "disagree": 0}, "on_each_pair's_order": {"agree": 3, "disagree": 0}, "mean_difference": -0.004, "mean_absolute_difference_as_percent_of_the_mean_size": 4.5, "mean_absolute_difference_in_changes_between_members_as_percent_of_their_mean_size": 0.0}}}, {"quantity": "the change in the gap once the lattice is free, in eV", "methods_and_checks": ["Plane-wave PAW calculations in VASP 6.6.1 (our patched build) of ordered supercells with the undoped lattice, on r²SCAN's structures (with rVV10 in a layered host), with no spin–orbit coupling. Our own script unfolds their bands onto the host's. None of these functionals has the carriers' dynamical screening, which narrows a real doped crystal's gap, and only the hybrid has part of their exchange. The gap's narrowing by carriers missed our check: for Si in β-Ga₂O₃ and Zn in GaAs, HSE06 gave only about 12% of that inferred from measurements, and the meta-GGAs about 5%. For 11 isovalent dopants in tetrahedral hosts and In₂O₃, HSE06's change of gap, with the lattice free, always had the measured sign, and a median error of 0.02 eV, or 18% (15 to 34% in the meta-GGAs). It missed our check on the differences between one host's dopants. The array's shape matters. For 147 dopants in two shapes of cell, scaled to one concentration, r²SCAN's change of gap differed by a median of 0.012 eV (28% of it), and for one in ten by over 0.04 eV, or more than its own size. The edges are the host's own, at 0.86 of the way from Γ to X and at Γ, and each is the mean of any states that the dopant splits, at one k-point of the cell. Its own states, a split-off one or another valley may lie further into the gap. To that is added the undoped host's change of gap, in r²SCAN, under the strain that would free the doped cell."], "members": [{"member": "H", "r²SCAN": 0.071, "TASK": 0.083, "LAK": 0.067}, {"member": "F", "r²SCAN": 0.051, "TASK": 0.066, "LAK": 0.047}, {"member": "Cl", "note": "It lowers its site's symmetry to the point group m. Another site or form lies close, and the other methods might prefer it.", "r²SCAN": 0.069, "TASK": 0.081, "LAK": 0.066}], "agreement": {"margin": 0.01, "all methods": {"on_each_member's_sign": {"agree": 3, "disagree": 0}, "on_each_pair's_order": {"agree": 2, "disagree": 0, "too_close_to_tell": 1}}, "TASK against r²SCAN": {"on_each_member's_sign": {"agree": 3, "disagree": 0}, "on_each_pair's_order": {"agree": 2, "disagree": 0, "too_close_to_tell": 1}, "mean_difference": 0.013, "mean_absolute_difference_as_percent_of_the_mean_size": 20.4, "mean_absolute_difference_in_changes_between_members_as_percent_of_their_mean_size": 15.0}, "LAK against r²SCAN": {"on_each_member's_sign": {"agree": 3, "disagree": 0}, "on_each_pair's_order": {"agree": 2, "disagree": 0, "too_close_to_tell": 1}, "mean_difference": -0.00367, "mean_absolute_difference_as_percent_of_the_mean_size": 5.8, "mean_absolute_difference_in_changes_between_members_as_percent_of_their_mean_size": 5.0}}}, {"quantity": "the Fermi level's depth into the conduction band, in eV", "methods_and_checks": ["Plane-wave PAW calculations in VASP 6.6.1 (our patched build) of ordered supercells with the undoped lattice, on r²SCAN's structures (with rVV10 in a layered host), with no spin–orbit coupling. Our own script unfolds their bands onto the host's. The rise of the absorption edge, or of the Fermi level over the valence edge, missed our check: for 10 donors in oxides and GaN, HSE06's was always above the measured one, by a median of 0.24 eV, or 82%, and the meta-GGAs' by 0.23 to 0.29 eV. It had the right order in 39 of the 41 pairs of one lab's samples that differ by over 0.05 eV. Between two shapes of cell, for 120 donors and acceptors in r²SCAN, the dopant's effect on the Fermi level differed by a median of 0.006 eV (2% of its depth), and for one in ten by over 0.04 eV (9%). Its effect on the mass differed by under 4% of the mass for nine in ten."], "members": [{"member": "H", "r²SCAN": 0.302, "TASK": 0.289, "LAK": 0.293}, {"member": "F", "r²SCAN": 0.31, "TASK": 0.296, "LAK": 0.301}, {"member": "Cl", "note": "It lowers its site's symmetry to the point group m. Another site or form lies close, and the other methods might prefer it.", "r²SCAN": 0.299, "TASK": 0.286, "LAK": 0.29}], "agreement": {"margin": 0.03, "all methods": {"on_each_member's_sign": {"agree": 3, "disagree": 0}, "on_each_pair's_order": {"agree": 0, "disagree": 0, "too_close_to_tell": 3}}, "TASK against r²SCAN": {"on_each_member's_sign": {"agree": 3, "disagree": 0}, "on_each_pair's_order": {"agree": 0, "disagree": 0, "too_close_to_tell": 3}, "mean_difference": -0.0133, "mean_absolute_difference_as_percent_of_the_mean_size": 4.4, "mean_absolute_difference_in_changes_between_members_as_percent_of_their_mean_size": null}, "LAK against r²SCAN": {"on_each_member's_sign": {"agree": 3, "disagree": 0}, "on_each_pair's_order": {"agree": 0, "disagree": 0, "too_close_to_tell": 3}, "mean_difference": -0.009, "mean_absolute_difference_as_percent_of_the_mean_size": 3.0, "mean_absolute_difference_in_changes_between_members_as_percent_of_their_mean_size": null}}}, {"quantity": "the electrons' optical mass, in free electron masses", "methods_and_checks": ["Plane-wave PAW calculations in VASP 6.6.1 (our patched build) of ordered supercells with the undoped lattice, on r²SCAN's structures (with rVV10 in a layered host), with no spin–orbit coupling. Our own script unfolds their bands onto the host's. The masses missed our check against measured plasma energies: for 10 pairs of host and dopant, HSE06's median error was 32%, and the meta-GGAs' 19 to 34%. In HSE06, Mo in In₂O₃ got no mass, and counts as a miss. P in Ge was within 1%, Sn in In₂O₃ about 10% too light, C in GaAs 45% too heavy, and Nb in SrTiO₃ 65% too light. Two labs' masses for Al in ZnO themselves differ by a factor of 1.8. Between two shapes of cell, for 120 donors and acceptors in r²SCAN, the dopant's effect on the Fermi level differed by a median of 0.006 eV (2% of its depth), and for one in ten by over 0.04 eV (9%). Its effect on the mass differed by under 4% of the mass for nine in ten."], "members": [{"member": "H", "r²SCAN": 0.939, "TASK": 0.968, "LAK": 0.971}, {"member": "F", "r²SCAN": 0.899, "TASK": 0.931, "LAK": 0.926}, {"member": "Cl", "note": "It lowers its site's symmetry to the point group m. Another site or form lies close, and the other methods might prefer it.", "r²SCAN": 0.938, "TASK": 0.971, "LAK": 0.967}], "agreement": {"margin": 0.08, "all methods": {"on_each_member's_sign": {"agree": 3, "disagree": 0}, "on_each_pair's_order": {"agree": 0, "disagree": 0, "too_close_to_tell": 3}}, "TASK against r²SCAN": {"on_each_member's_sign": {"agree": 3, "disagree": 0}, "on_each_pair's_order": {"agree": 0, "disagree": 0, "too_close_to_tell": 3}, "mean_difference": 0.0313, "mean_absolute_difference_as_percent_of_the_mean_size": 3.4, "mean_absolute_difference_in_changes_between_members_as_percent_of_their_mean_size": null}, "LAK against r²SCAN": {"on_each_member's_sign": {"agree": 3, "disagree": 0}, "on_each_pair's_order": {"agree": 0, "disagree": 0, "too_close_to_tell": 3}, "mean_difference": 0.0293, "mean_absolute_difference_as_percent_of_the_mean_size": 3.2, "mean_absolute_difference_in_changes_between_members_as_percent_of_their_mean_size": null}}}, {"quantity": "the electrons' optical mass over that of the undoped host's rigid bands with as many, less one, in %", "methods_and_checks": ["Plane-wave PAW calculations in VASP 6.6.1 (our patched build) of ordered supercells with the undoped lattice, on r²SCAN's structures (with rVV10 in a layered host), with no spin–orbit coupling. Our own script unfolds their bands onto the host's. Between two shapes of cell, for 120 donors and acceptors in r²SCAN, the dopant's effect on the Fermi level differed by a median of 0.006 eV (2% of its depth), and for one in ten by over 0.04 eV (9%). Its effect on the mass differed by under 4% of the mass for nine in ten."], "members": [{"member": "H", "r²SCAN": 7.0, "TASK": 6.0, "LAK": 8.0}, {"member": "F", "r²SCAN": 3.0, "TASK": 2.0, "LAK": 3.0}, {"member": "Cl", "note": "It lowers its site's symmetry to the point group m. Another site or form lies close, and the other methods might prefer it.", "r²SCAN": 7.0, "TASK": 7.0, "LAK": 7.0}], "agreement": {"margin": 8.0, "all methods": {"on_each_member's_sign": {"agree": 0, "disagree": 0, "too_close_to_tell": 3}, "on_each_pair's_order": {"agree": 0, "disagree": 0, "too_close_to_tell": 3}}, "TASK against r²SCAN": {"on_each_member's_sign": {"agree": 0, "disagree": 0, "too_close_to_tell": 3}, "on_each_pair's_order": {"agree": 0, "disagree": 0, "too_close_to_tell": 3}, "mean_difference": -0.667, "mean_absolute_difference_as_percent_of_the_mean_size": null, "mean_absolute_difference_in_changes_between_members_as_percent_of_their_mean_size": null}, "LAK against r²SCAN": {"on_each_member's_sign": {"agree": 0, "disagree": 0, "too_close_to_tell": 3}, "on_each_pair's_order": {"agree": 0, "disagree": 0, "too_close_to_tell": 3}, "mean_difference": 0.333, "mean_absolute_difference_as_percent_of_the_mean_size": null, "mean_absolute_difference_in_changes_between_members_as_percent_of_their_mean_size": null}}}, {"quantity": "the lattice's mean linear strain over the dopants' density, in Å³", "methods_and_checks": ["r²SCAN in VASP 6.6.1 (our patched build): the stress of an ordered supercell, relaxed at the undoped lattice, over the host's stiffness. Against measured lattices, for 17 dopants in Si, Ge, diamond, GaAs, GaSb and two oxides, the median error in the strain over the dopants' density was 0.25 Å³, or 9%, with every sign right, which passed our check. In those oxides, Nb's in SrTiO₃ was 1% too large, and Sn's in In₂O₃ 37% too small. It has no layered host."], "members": [{"member": "H", "r²SCAN": -0.11}, {"member": "F", "r²SCAN": 0.58}, {"member": "Cl", "note": "It lowers its site's symmetry to the point group m. Another site or form lies close, and the other methods might prefer it.", "r²SCAN": 2.85}]}, {"quantity": "the scattering potential for electrons, in eV Å³", "methods_and_checks": ["Plane-wave PAW calculations in VASP 6.6.1 (our patched build) of ordered supercells with the undoped lattice, on r²SCAN's structures (with rVV10 in a layered host), with no spin–orbit coupling. Our own script unfolds their bands onto the host's. The array folds host states near the conduction edge onto each other, and the dopant's self-consistent potential mixes them. The scattering potential is the root-mean-square matrix element between those that first become nearly level, about 0.12 eV from the edge and 0.66 Å⁻¹ apart, times the cell's volume. Where a second band is nearly level at the same wavevector, the mean includes the element with it too, which may be zero by symmetry. In the Born approximation the rate of scattering between them goes as its square. It isn't a mobility, and says nothing of scattering between other states. It's left out where the dopant mixes them strongly with further levels. It hasn't been checked against measurements."], "members": [{"member": "H", "r²SCAN": 10.0, "TASK": 10.0, "LAK": 9.0}, {"member": "F", "r²SCAN": 6.0, "TASK": 7.0, "LAK": 5.0}, {"member": "Cl", "note": "It lowers its site's symmetry to the point group m. Another site or form lies close, and the other methods might prefer it.", "r²SCAN": 30.0, "TASK": 28.0, "LAK": 28.0}], "agreement": {"margin": 10.0, "all methods": {"on_each_member's_sign": {"agree": 1, "disagree": 0, "too_close_to_tell": 2}, "on_each_pair's_order": {"agree": 2, "disagree": 0, "too_close_to_tell": 1}}, "TASK against r²SCAN": {"on_each_member's_sign": {"agree": 1, "disagree": 0, "too_close_to_tell": 2}, "on_each_pair's_order": {"agree": 2, "disagree": 0, "too_close_to_tell": 1}, "mean_difference": -0.333, "mean_absolute_difference_as_percent_of_the_mean_size": 6.5, "mean_absolute_difference_in_changes_between_members_as_percent_of_their_mean_size": 12.5}, "LAK against r²SCAN": {"on_each_member's_sign": {"agree": 1, "disagree": 0, "too_close_to_tell": 2}, "on_each_pair's_order": {"agree": 2, "disagree": 0, "too_close_to_tell": 1}, "mean_difference": -1.33, "mean_absolute_difference_as_percent_of_the_mean_size": 8.7, "mean_absolute_difference_in_changes_between_members_as_percent_of_their_mean_size": 4.2}}}]}